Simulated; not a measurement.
{"formula": "YbCo2Al8", "space_group": "Pbam", "property": "relaxed structure and formation energy", "method": {"name": "r²SCAN", "program": "dft", "known_error": "On alloys and other crystals with few anions or none in our tests, it missed measured formation enthalpies by 0.05 eV per atom and volumes by 1.5% on average. Its competing phases and elements may have used any of our builds. Put on one zero, their energies agreed within 0.13 meV per atom in nine of ten, but about one magnetic run in fifty ended in another state."}, "notes": ["A learned potential took the relaxation's first steps, and DFT finished it. No distortion of lower symmetry was looked for, except any that an order of spins or orbitals brings, so the crystal may be unstable against one.", "The values with spin–orbit coupling rest on a further run, with no atom moved. All the others leave it out.", "The hull is built from a list of measured and predicted phases of these elements, in the same method. Most of those were relaxed by a learned potential and then loosely by DFT, which in a few left the potential's cell as it was.", "In our tests the cohesive energies of 22 transition metals missed by 0.4 eV per atom on average, and a compound carries its elements' errors in proportion.", "The states at the Fermi level are averaged over about 0.1 eV.", "A label such as Co1 counts that element's sites, in the structure's order.", "Our list of phases has no other structure of this formula, so none was compared.", "r²SCAN binds trivalent Yb too weakly, by about 0.6 eV for each Yb atom beyond its usual error, and divalent YbCl₂ by 0.4, in our tests against measurement. It also puts Yb's filled 4f levels too high, which narrows the gap of a compound of divalent Yb or closes it. r²SCAN puts the magnetic metals Cr, Fe and Co too low in energy beside many of their compounds, so one that has been made can seem unstable, most of all where that element is among its competing phases. In our tests, the formation energies of CoSb, Co₂P, Zr₂Co, HfCo₂, FeGe, FeSi and Cr₃Si lay about 0.1 to 0.2 eV per atom above measured ones, but those of Pt's alloys with Cr or Fe (CrPt₃, FePt, FePt₃ and Fe₃Pt) lay about as far below."], "values": {"formation_energy_eV_per_atom": -0.434, "energy_above_hull_meV_per_atom": 0, "cohesive_energy_eV_per_atom": 4.09, "band_gap_eV": 0.0, "states_at_fermi_level_per_eV_per_atom": 0.25, "unenhanced_sommerfeld_coefficient_mJ_per_K2_per_mol_of_atoms": 0.6, "density_g_per_cm3": 4.88, "volume_Å3_per_atom": 15.67, "magnetic_order": "none", "formation_energy_with_spin_orbit_eV_per_atom": -0.435, "band_gap_with_spin_orbit_eV": 0.0, "states_at_fermi_level_with_spin_orbit_per_eV_per_atom": 0.36, "dimensions_of_bonding": 3, "is_polar": false, "nearest_neighbours_Å": {"Co–Al": 2.31, "Yb–Al": 3.06}, "neighbours": {"Yb": "13 Al at 3.06 to 3.30 Å", "Co1": "9 Al at 2.31 to 2.54 Å and 1 Co at 2.79 Å", "Co2": "9 Al at 2.32 to 2.55 Å", "Al1 and Al3": "2 Co at 2.31 to 2.33 Å (178 to 180° apart), 8 Al at 2.75 to 2.85 Å and 2 Yb at 3.16 to 3.30 Å [cuboctahedron]", "Al2": "4 Co at 2.41 Å and 8 Al (2 at 2.62, 2 at 2.64 and 4 at 2.86 Å)", "Al4": "3 Co (1 at 2.44, 1 at 2.50 and 1 at 2.51 Å) and 10 Al at 2.86 to 3.09 Å", "Al5, Al6, Al7, Al8 and Al9": "2 Co at 2.48 to 2.55 Å, 8 Al at 2.62 to 3.09 Å and 2 Yb at 3.06 to 3.16 Å"}, "shortest_distances_of_other_pairs_Å": {"Yb–Yb": 3.93, "Yb–Co": 3.94}, "lowest_mixture_of_other_formulas": [{"formula": "YbCo2Al10", "space_group": "Cmcm", "share_of_atoms": 0.506, "formation_energy_eV_per_atom": -0.368, "structure_is_by_analogy": true}, {"formula": "YbCoAl4", "space_group": "Pmma", "share_of_atoms": 0.312, "formation_energy_eV_per_atom": -0.476, "structure_is_by_analogy": true}, {"formula": "Co2Al5", "space_group": "P6_3/mmc", "share_of_atoms": 0.182, "formation_energy_eV_per_atom": -0.408, "structure_is_from": "the Materials Project"}], "energy_above_that_mixture_meV_per_atom": -25}, "measured": ["Measured at an unlisted temperature: a = 12.383 Å, b = 14.400 Å and c = 3.961 Å (Zeitschrift für Kristallographie 211, 216, 1996; COD 8103891). The relaxed volume is 2.4% smaller. In the measured cell, the relaxed fractional coordinates put every atom within 0.02 Å of its measured place.", "Measured: volume 16.05 Å³/atom (diffraction)."], "structure": {"cell": {"a": 12.295, "b": 14.282, "c": 3.926}, "sites": [["Yb", "4g", 0.1585, 0.181, 0], ["Co", "4g", 0.0344, 0.593, 0], ["Co", "4g", 0.1502, 0.9023, 0], ["Al", "2a", 0, 0, 0], ["Al", "2d", 0, 0.5, 0.5], ["Al", "4g", 0.096, 0.7461, 0], ["Al", "4g", 0.1611, 0.4551, 0], ["Al", "4h", 0.0245, 0.8673, 0.5], ["Al", "4h", 0.0479, 0.3199, 0.5], ["Al", "4h", 0.1609, 0.6206, 0.5], ["Al", "4h", 0.1679, 0.0078, 0.5], ["Al", "4h", 0.2354, 0.8255, 0.5]], "relaxed_in": "r²SCAN", "before_relaxation": {"source": "a measured one from the Crystallography Open Database", "space_group": "Pbam", "cell": {"a": 12.383, "b": 14.4, "c": 3.961}, "sites": [["Yb", "4g", 0.1585, 0.1812, 0], ["Co", "4g", 0.0343, 0.5924, 0], ["Co", "4g", 0.1496, 0.9016, 0], ["Al", "2a", 0, 0, 0], ["Al", "2d", 0, 0.5, 0.5], ["Al", "4g", 0.0954, 0.746, 0], ["Al", "4g", 0.1626, 0.4548, 0], ["Al", "4h", 0.0244, 0.8677, 0.5], ["Al", "4h", 0.0481, 0.3195, 0.5], ["Al", "4h", 0.1615, 0.6209, 0.5], ["Al", "4h", 0.1678, 0.009, 0.5], ["Al", "4h", 0.2362, 0.8253, 0.5]]}}, "notes_on_the_results": {"notes": ["The formation energy is relative to fcc Yb, ferromagnetic fcc Co (lower in r²SCAN than its usual form) and fcc Al.", "The relaxed crystal is itself among the listed phases, one from the Materials Project, and the Materials Project or the COD lists a sample in its space group.", "No lower state came from starting with parallel or opposed spins."]}, "run_times": {"relaxation_and_ground_state": ["The learned potential PET-OMat, first guess at the structure, which DFT may not use (44 atoms): 12 s on 4 vCPUs (AMD EPYC).", "r²SCAN single point, 12 runs: from 13 s (44 atoms, 60 k-points, light settings) to 69 s (88 atoms, 24 k-points, spin-polarised, light settings) on 16 vCPUs (AMD EPYC), summing to 7.0 min.", "r²SCAN relaxation (44 atoms, 56 k-points, 4 steps): 28 s on 16 vCPUs (AMD EPYC).", "r²SCAN single point with band energies (44 atoms, 84 k-points, bands at 97 k-points): 57 s on 16 vCPUs (AMD EPYC).", "r²SCAN single point with density of states (44 atoms, 32 k-points, 256-point k-mesh for the density of states): 41 s on 16 vCPUs (AMD EPYC).", "r²SCAN+SOC single point with density of states (44 atoms, 32 k-points, 256-point k-mesh for the density of states): 1.8 min on 16 vCPUs (AMD EPYC).", "Together these used 2.9 vCPU-hours."]}}